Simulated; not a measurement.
{"material": "amorphous Ta₇₉Nb₂₁ oxide", "family": "optical oxide films and glasses", "design": {"base": "Ta", "second": "Nb", "second_percent": 21, "third": null, "third_percent": 0, "fourth": null, "fourth_percent": 0}, "nominal_atomic_percent": {"Nb": 6.0, "O": 71.43, "Ta": 22.57}, "method": "One cell of this glass, which learned potentials quenched from the melt and DFT then relaxed. One cell's values scatter about the glass's. Springs kept the hot anions from pairing. So fast a quench leaves more disorder than a real glass has, and the composition may really crystallise or unmix. VASP then calculated the cells in r²SCAN+rVV10 at one k-point, without spin. A cell counts as relaxed if no force is over 0.15 eV/Å. A learned potential proposes how the ions follow a strain or a field, and directions in which it slides are pinned. That can leave one cell's modulus a fifth too high. The moduli are Voigt's averages, an upper bound. Neighbours are counted within 1.32 times the cation's usual distance to its three nearest anions, and their means are over the cations. The mean bond length averages each kind of bond's median. The formation energy is from the elements' crystals and molecules, whose runs had their own cutoff and k-meshes, with no correction. The electrons' responses are plain r²SCAN's. The spectrum is of independent electrons on a finer mesh, with the empty bands raised by HSE06's shift. Tauc's line is fitted where α is 30,000 to 200,000 per cm, and no gap is given where it ends well below the cells' lowest transitions. The index is at 633 nm, from ε∞ in a finite field, with that spectrum's dispersion.", "check_against_measurements": {"summary": "Against measurements on dense films and bulk glasses of oxides and oxynitrides, this method's mean error, and its root-mean-square error in a change, were: density 1% low and 5% (45 cases); Young's modulus 18% low and 21% (29 cases); index 1% high and 3% (34 cases); dielectric constant κ 3% low and 37% (76 cases); Tauc gap 13% low and 23% (31 cases, and 1 with no value). Over amorphous materials of all sorts, they were 1% high and 2% for 50 bond lengths, and 1% high and 13% for 53 coordination numbers. No formation energy or thermal conductivity was compared.", "properties": {"density": {"bar": "met", "least_change_taken_as_resolved": "12%"}, "Young's modulus": {"bar": "missed, with an error in a change of 21% (23% among films), against a bar of 11% and 64% for predicting no change", "least_change_taken_as_resolved": "26%"}, "refractive index": {"bar": "missed, with an error in a change of 4.1% among films, against a bar of 3.5% and 19% for predicting no change", "least_change_taken_as_resolved": "7%"}, "dielectric constant κ": {"bar": "missed, with an error in a change of 37% (45% among films), against a bar of 15% and 90% for predicting no change", "least_change_taken_as_resolved": "57%"}, "Tauc gap": {"bar": "missed, with an error in a change of 23%, against a bar of 9% and 39% for predicting no change", "least_change_taken_as_resolved": "26%"}, "mean bond length": {"bar": "missed, with an error in a change of 2.7% among films, against a bar of 2% and 22% for predicting no change", "least_change_taken_as_resolved": "4%"}, "mean coordination number": {"bar": "missed, with an error in a change of 13% (15% among films), against a bar of 10% and 69% for predicting no change", "least_change_taken_as_resolved": "17%"}}}, "atoms_in_the_cell": {"Nb": 6, "O": 70, "Ta": 22}, "density_g_per_cm3": 6.704, "youngs_modulus_gpa": 90.966, "mean_coordination": 5.536, "mean_bond_length_angstrom": 1.944, "formation_energy_ev_per_atom": -2.982, "static_dielectric_constant": 19.459, "refractive_index": 2.117, "tauc_gap_ev": 4.479, "bulk_modulus_gpa": 65.515, "shear_modulus_gpa": 35.853, "electronic_dielectric_constant": 4.28, "hse06_gap_between_levels_at_gamma_ev": 4.508, "failures": [], "structure_from_the_learned_potential": {"cubic_cell_side_angstrom": 11.247, "positions_angstrom": {"Nb": [[6.53, 0.145, 7.276], [8.691, 3.436, 3.603], [4.886, 4.965, 1.998], [7.861, 6.314, 7.958], [3.437, 10.377, 9.054], [8.876, 6.971, 5.034]], "O": [[1.703, 8.225, 3.625], [11.135, 1.575, 8.066], [4.514, 4.268, 6.03], [1.157, 8.636, 0.817], [2.77, 0.13, 2.727], [8.531, 2.028, 7.268], [10.884, 10.728, 0.647], [0.88, 4.606, 4.058], [10.437, 4.622, 0.592], [10.676, 9.952, 3.376], [4.821, 3.374, 3.298], [6.175, 6.131, 2.491], [5.718, 2.826, 9.766], [7.343, 6.702, 6.119], [4.616, 9.979, 4.559], [3.036, 6.825, 11.2], [4.979, 5.191, 0.166], [5.918, 7.791, 0.323], [3.568, 5.831, 8.883], [8.134, 3.484, 1.835], [8.1, 11.063, 3.338], [7.095, 0.774, 8.929], [10.069, 11.067, 6.266], [9.081, 1.072, 1.204], [3.616, 8.654, 2.156], [9.154, 5.671, 9.336], [7.804, 10.112, 7.039], [6.371, 9.095, 2.805], [8.517, 9.238, 1.339], [0.89, 4.21, 9.003], [0.717, 1.389, 5.395], [10.172, 8.131, 10.677], [5.378, 0.716, 2.618], [4.988, 10.536, 7.69], [0.626, 6.32, 10.314], [10.555, 3.036, 2.399], [2.456, 0.979, 9.758], [0.692, 6.226, 2.01], [1.758, 10.212, 5.023], [3.364, 5.832, 2.464], [8.533, 2.976, 10.219], [10.834, 3.564, 6.341], [2.51, 10.843, 7.444], [6.306, 0.716, 5.289], [9.367, 1.989, 4.548], [8.42, 6.613, 0.672], [10.396, 10.179, 9.02], [6.296, 6.672, 8.988], [4.066, 7.13, 6.319], [8.793, 7.984, 8.109], [4.119, 2.353, 0.955], [9.339, 8.748, 5.358], [3.001, 3.349, 9.763], [1.658, 5.646, 6.538], [10.994, 7.038, 4.66], [7.045, 3.434, 4.673], [2.081, 2.861, 2.634], [0.143, 8.825, 6.733], [1.905, 4.344, 0.596], [4.26, 8.63, 9.465], [3.75, 1.653, 4.897], [2.343, 2.266, 7.385], [7.378, 4.422, 7.891], [1.837, 9.607, 9.731], [5.861, 2.243, 7.154], [4.628, 0.132, 10.205], [11.21, 2.227, 10.776], [8.326, 7.211, 3.29], [9.74, 5.996, 6.601], [9.457, 4.992, 4.257]], "Ta": [[9.637, 2.725, 0.528], [7.264, 7.718, 1.769], [9.956, 6.236, 10.859], [4.863, 7.049, 10.247], [2.313, 0.952, 6.119], [5.463, 2.746, 5.389], [0.2, 8.916, 4.814], [1.133, 2.338, 9.176], [7.391, 2.728, 8.73], [4.177, 1.994, 10.386], [0.141, 9.53, 10.603], [10.156, 1.695, 6.321], [3.056, 9.736, 3.612], [2.178, 7.409, 1.696], [6.252, 10.787, 3.673], [0.739, 4.304, 2.185], [3.495, 5.635, 6.943], [3.602, 1.87, 2.76], [9.71, 9.528, 7.405], [2.093, 5.194, 10.197], [9.47, 10.62, 2.065], [0.024, 5.197, 5.653]]}}, "structure_relaxed_by_dft": {"cubic_cell_side_angstrom": 11.191, "positions_angstrom": {"Nb": [[6.53, 0.182, 7.231], [8.651, 3.41, 3.575], [4.875, 4.887, 1.957], [7.842, 6.249, 7.882], [3.442, 10.344, 9.012], [8.82, 6.927, 4.983]], "O": [[1.693, 8.174, 3.663], [11.071, 1.548, 7.993], [4.503, 4.288, 5.993], [1.148, 8.586, 0.857], [2.729, 0.108, 2.713], [8.438, 1.878, 7.18], [10.863, 10.711, 0.673], [0.863, 4.558, 4.072], [10.397, 4.598, 0.611], [10.631, 9.881, 3.362], [4.82, 3.322, 3.309], [6.123, 6.091, 2.451], [5.712, 2.892, 9.711], [7.279, 6.701, 6.07], [4.594, 9.944, 4.6], [3.022, 6.814, 11.157], [4.939, 5.179, 0.125], [5.872, 7.792, 0.307], [3.547, 5.854, 8.817], [8.061, 3.482, 1.825], [8.06, 10.989, 3.348], [7.037, 0.773, 8.926], [10.175, 10.914, 6.154], [9.007, 1.07, 1.194], [3.621, 8.59, 2.194], [9.121, 5.617, 9.282], [7.826, 10.112, 6.992], [6.323, 9.034, 2.819], [8.457, 9.201, 1.321], [0.864, 4.201, 8.936], [0.731, 1.45, 5.314], [10.108, 8.103, 10.649], [5.349, 0.684, 2.572], [4.967, 10.533, 7.614], [0.624, 6.321, 10.237], [10.494, 2.996, 2.398], [2.471, 0.999, 9.721], [0.668, 6.195, 2.038], [1.741, 10.187, 5.049], [3.35, 5.749, 2.441], [8.505, 2.977, 10.15], [10.681, 3.516, 6.306], [2.468, 10.8, 7.439], [6.269, 0.768, 5.252], [9.305, 1.914, 4.476], [8.346, 6.558, 0.653], [10.361, 10.157, 9.004], [6.268, 6.579, 8.928], [3.992, 7.174, 6.209], [8.734, 7.951, 8.117], [4.133, 2.417, 0.962], [9.288, 8.701, 5.342], [2.987, 3.363, 9.689], [1.632, 5.597, 6.537], [10.923, 6.986, 4.672], [7.032, 3.444, 4.662], [2.075, 2.839, 2.625], [0.15, 8.668, 6.771], [1.889, 4.34, 0.589], [4.261, 8.591, 9.364], [3.727, 1.658, 4.865], [2.334, 2.266, 7.342], [7.409, 4.366, 7.752], [1.864, 9.57, 9.733], [5.811, 2.248, 7.152], [4.647, 0.166, 10.156], [11.167, 2.212, 10.724], [8.284, 7.176, 3.249], [9.642, 5.957, 6.609], [9.401, 4.974, 4.248]], "Ta": [[9.594, 2.711, 0.513], [7.21, 7.69, 1.733], [9.901, 6.209, 10.805], [4.844, 7.006, 10.17], [2.297, 0.941, 6.071], [5.441, 2.756, 5.363], [0.18, 8.887, 4.85], [1.127, 2.333, 9.099], [7.35, 2.706, 8.677], [4.179, 2.022, 10.334], [0.162, 9.493, 10.586], [10.097, 1.616, 6.243], [3.039, 9.673, 3.638], [2.182, 7.353, 1.724], [6.216, 10.727, 3.675], [0.735, 4.271, 2.188], [3.48, 5.665, 6.876], [3.595, 1.832, 2.744], [9.683, 9.45, 7.41], [2.089, 5.191, 10.131], [9.426, 10.572, 2.062], [11.187, 5.156, 5.659]]}}, "run_times": ["melt and quench on the learned potential PET-MAD-S 1.6 (with VASP's single points, to correct its pressure), 6 runs (98 atoms): 6,843 to 9,386 s each on 4 vCPUs (AMD EPYC).", "r²SCAN+rVV10 relaxation in VASP, 6 runs (98 atoms): 492 to 1,696 s each on 16 vCPUs (AMD EPYC, Intel Xeon).", "r²SCAN response to a field in VASP, 4 runs (98 atoms): 1,904 to 3,600 s each on 16 vCPUs (AMD EPYC, Intel Xeon).", "r²SCAN+rVV10 force constants in VASP, 4 runs (98 atoms): 598 to 902 s each on 16 vCPUs (AMD EPYC, Intel Xeon).", "r²SCAN+rVV10 elastic constants in VASP, 6 runs (98 atoms): 1,279 to 1,674 s each on 16 vCPUs (AMD EPYC, Intel Xeon).", "HSE06 levels in VASP, 4 runs (98 atoms): 301 to 375 s each on 16 vCPUs (AMD EPYC, Intel Xeon).", "r²SCAN optical spectrum in VASP, 4 runs (98 atoms): 830 to 1,154 s each on 16 vCPUs (AMD EPYC).", "r²SCAN response to a field in VASP (again, by damped steps, as the Born charges had missed their sum rule), 2 runs (98 atoms): 3,771 to 4,775 s each on 16 vCPUs (AMD EPYC, Intel Xeon)."]}